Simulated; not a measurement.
{"material": "amorphous Hf₈₇Lu₁₃ oxide", "nominal_atomic_percent": {"Hf": 29.64, "Lu": 4.43, "O": 65.93}, "how_its_cells_were_made": "The learned potential PET-MAD-S 1.6 cooled 6 melts of about 99 atoms (starting temperature 4200 to 4500 K) at 93 to 280 K/ps, with its pressure corrected to DFT's, to 45% of their starting temperature, and then to 300 K in a few ps. VASP, in r²SCAN+rVV10 without spin, then relaxed each glass's atoms and volume at 0 K. Springs kept the hot anions from pairing. So fast a quench leaves more disorder than a real glass has, and the composition may really crystallise or unmix.", "cell": "Number 4 of 6. One cell's values scatter about the glass's.", "atoms_in_the_cell": {"Hf": 29, "Lu": 6, "O": 67}, "structure": {"method": "A learned potential's quench, last relaxed in r²SCAN+rVV10 by our DFT code.", "cubic_cell_side_angstrom": 10.976, "positions_angstrom": {"Hf": [[1.82, 10.77, 9.47], [0.65, 2.25, 3.53], [9.76, 0.2, 8.11], [7.04, 9.69, 8.3], [1.84, 9.61, 2.24], [7.72, 2.68, 8.81], [9.82, 5.23, 4.41], [4.51, 9.96, 0.26], [5.28, 5.86, 2.15], [0.11, 7.87, 8.37], [4.94, 6.88, 9.74], [2.58, 6.37, 6.9], [2.83, 1.75, 1.03], [5.21, 3.52, 7.05], [8.73, 8.79, 5.41], [9.16, 10.73, 2.7], [7.74, 6.37, 8.2], [3.96, 3.79, 4.1], [1.94, 1.92, 6.62], [7.07, 0.51, 0.3], [5.62, 6.5, 5.4], [8.13, 3.06, 2.26], [10.08, 9.44, 10.93], [5.92, 9.07, 3.23], [10.46, 4.55, 8.06], [2.58, 7.08, 3.76], [0.85, 10.1, 5.63], [8.41, 7.04, 0.91], [5.43, 3.38, 0.08]], "Lu": [[0.17, 4.9, 1.28], [4.04, 9.49, 7.05], [2.44, 3.9, 9.27], [6.72, 0.71, 5.59], [3.77, 0.63, 4.06], [10.71, 2.21, 10.69]], "O": [[2.33, 2.77, 4.81], [3.3, 5.28, 2.86], [5.25, 10.29, 4.7], [9.49, 5.96, 2.13], [7.72, 10.08, 4.01], [3.98, 2.38, 2.65], [1.67, 7.6, 2.1], [0.32, 4.26, 3.39], [9.92, 7.38, 10.56], [9.14, 9.42, 9.06], [0.91, 0.31, 7.64], [10.03, 4.4, 6.16], [6.87, 7.84, 4.73], [3.42, 3.48, 0.16], [9.8, 1.64, 3.08], [9.55, 3.52, 0.97], [5.02, 5.43, 0.19], [8.99, 0.22, 0.63], [1.06, 6.03, 8.21], [6.64, 7.26, 1.94], [3.64, 10.18, 9.1], [6.24, 9.96, 10.12], [10.76, 0.2, 9.93], [7.08, 6.81, 10.03], [2.84, 0.07, 5.96], [8.37, 10.72, 6.65], [1.91, 8.35, 7.29], [4.59, 7.43, 3.46], [9.55, 7.12, 4.87], [6.39, 4.09, 1.75], [7.78, 8.12, 7.15], [8.34, 4.03, 3.93], [4.9, 1.24, 0.29], [7.32, 2.51, 10.86], [5.78, 10.73, 7.21], [1.92, 0.69, 2.91], [0.45, 4.23, 10.12], [5.47, 8.14, 8.24], [8.49, 4.54, 8.81], [3.58, 2.59, 7.71], [8.8, 8.85, 1.52], [2.01, 9.09, 4.25], [2.51, 10.67, 0.49], [9.77, 2.31, 8.56], [5.66, 5.04, 4.02], [3.98, 7.54, 5.94], [5.77, 3.59, 9.06], [1.07, 2.67, 1.49], [3.69, 5.72, 8.62], [3.95, 9.91, 2.38], [10.26, 9.9, 4.32], [9.68, 6.52, 7.88], [7.85, 0.64, 9.1], [10.46, 9.2, 6.86], [1.14, 3.42, 7.59], [6.23, 10.03, 1.52], [7.38, 1.22, 2.34], [4.12, 8.04, 0.07], [5.03, 2.32, 5.22], [1.57, 6.18, 5.19], [0.91, 8.96, 9.89], [6.95, 2.46, 6.98], [1.89, 1.76, 10.03], [6.41, 5.45, 6.95], [3.97, 4.87, 5.97], [0.04, 10.14, 1.67], [0.44, 1.13, 5.31]]}}, "density": {"method": "The volume that VASP's r²SCAN+rVV10 gave after the learned potential's quench.", "known_error": "It was 4% from the measured density (root mean square) in 45 oxide glasses and dense films.", "g_per_cm3": 9.17}, "thermal_conductivity": {"method": "Calculated by the harmonic theory of Allen and Feldman, in r²SCAN+rVV10 without spin, by our plane-wave PAW DFT code. That relaxed the cell's atoms again at its volume, to 0.003 eV/Å, and found its force constants by perturbation theory, at 500 eV and Γ. They were interpolated to 4×4×4 wavevectors, with the long-ranged forces of the Born charges. A mode's diffusivity sums its couplings to the others by the heat flux, and we gave that sum's delta function a Gaussian's standard deviation of 1.1 meV, which is four spacings of the lower half of the modes. The modes have Bose–Einstein statistics, and the structure is frozen at every temperature. Anharmonicity, the long free paths of sound waves, any electrons' heat and a film's interfaces are left out.", "known_error": "It usually reads low, and it failed its check on films. For about 55 bulk oxide glasses at room temperature, it gave a median 0.8 of the measured value, and 0.65 to 1.1 for eight in ten. About a quarter of those were measured as diffusivities, which we multiplied by our own heat capacities. For 19 oxide and nitride films the median was 0.8 too, but that range was 0.5 to 1.6, and it predicted the changes between one laboratory's films no better than assuming none. In–Zn and In–Ga–Zn oxides read 0.45 to 0.75, and no oxide of Hf or Zr could be checked. Other temperatures are nearly unchecked, and the cold values can be much lower still, as Si₃N₄'s was at 100 K.", "at_300_k_w_per_m_k": 0.756, "along_x_y_and_z_at_300_k_w_per_m_k": [0.756, 0.74, 0.772], "by_temperature_w_per_m_k": {"100 K": 0.379, "150 K": 0.517, "200 K": 0.623, "250 K": 0.7, "300 K": 0.756, "400 K": 0.825, "500 K": 0.864, "600 K": 0.887}}, "dielectric_response": {"method": "Perturbation theory in r²SCAN+rVV10 by our DFT code, on a shifted 2×2×2 mesh, with the ions' part from the harmonic modes at Γ. One soft mode can dominate that part in a cell.", "known_error": "These weren't themselves checked against measurements. In 356 oxide cells both constants were a median 2% above those of a method in VASP, whose static constant erred by about 25% against measured oxides. That one was 1.6 to 1.8 times too high for five of nine films with much La or Zr, and only 0.4 to 0.6 of the four highest measured constants, those of Nb₂O₅, SrTa₂O₆, LaLuO₃ and a bismuth borate.", "electronic_dielectric_constant": 4.16, "static_dielectric_constant": 16.7, "mean_born_charges_e": {"Hf": 4.88, "Lu": 3.78, "O": -2.45}}, "notes_on_the_results": {"remarks": ["1 of the 6 melts showed Bragg peaks at first, and ended amorphous only when cooled again, faster."]}, "run_times": ["r²SCAN+rVV10 relaxation, perturbation theory with a field and Allen–Feldman sums in our DFT code (102 atoms): 978 s on 16 vCPUs (AMD EPYC)."]}